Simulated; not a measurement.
{"formula": "C10H6Te2", "space_group": "P-1", "property": "electric field gradients and quadrupole couplings", "method": {"name": "r²SCAN+rVV10", "program": "dft", "known_error": "In our tests on 74 crystals, 83 quadrupole couplings of various elements lay typically 10% from the measured ones, and within 25% four times in five, though small ones can be far off."}, "notes": ["The gradients are for atoms at rest. Vzz is the tensor's principal value of largest size. A coupling is the size of eQVzz/h, for the isotope's tabulated quadrupole moment Q (Stone, IAEA, INDC(NDS)-0833, 2021). A site's number counts its element's sites in the structure's order.", "Spin–orbit coupling is left out, which can move the gradients at and beside Te. In our tests it moved some heavy elements' by next to nothing, and Bi's in Bi₂Se₃ by over half.", "Our tests had no ²H. Where water or a CH₃, NH₃ or NH₄ group turns, a measured coupling is an average, and can be far smaller.", "The remaining notes are on the crystal's structure and ground state.", "In a crystal of molecules, the gap in r²SCAN+rVV10 was typically 35 to 45% narrower than by G₀W₀ in our tests."], "structure": {"cell": {"a": 5.721, "b": 7.903, "c": 10.282, "alpha": 96.49, "beta": 102.89, "gamma": 90.95}, "sites": [["C", "2i", 0.0976, 0.0756, 0.1292], ["C", "2i", 0.1277, 0.0159, 0.8994], ["C", "2i", 0.1292, 0.9467, 0.6668], ["C", "2i", 0.2234, 0.0923, 0.0308], ["C", "2i", 0.2418, 0.0248, 0.789], ["C", "2i", 0.2676, 0.6547, 0.1979], ["C", "2i", 0.2739, 0.5694, 0.9557], ["C", "2i", 0.3766, 0.5777, 0.0937], ["C", "2i", 0.3876, 0.6557, 0.327], ["C", "2i", 0.3958, 0.4932, 0.8641], ["H", "2i", 0.0935, 0.7103, 0.1722], ["H", "2i", 0.1004, 0.6233, 0.9232], ["H", "2i", 0.1964, 0.9438, 0.5763], ["H", "2i", 0.3241, 0.7085, 0.4139], ["H", "2i", 0.3942, 0.1636, 0.0528], ["H", "2i", 0.4141, 0.0929, 0.8043], ["Te", "2i", 0.1972, 0.1713, 0.3324], ["Te", "2i", 0.2874, 0.4632, 0.6545]], "relaxed_in": "r²SCAN+rVV10", "starting_structure": "a measured one from the Crystallography Open Database"}, "values": {"sites": {"C1": {"Vzz_1e21_V_per_m2": -2.23, "asymmetry": 0.25}, "C2": {"Vzz_1e21_V_per_m2": 2.21, "asymmetry": 0.27}, "C3": {"Vzz_1e21_V_per_m2": -2.4, "asymmetry": 0.27}, "C4": {"Vzz_1e21_V_per_m2": 2.49, "asymmetry": 0.11}, "C5": {"Vzz_1e21_V_per_m2": 2.4, "asymmetry": 0.26}, "C6": {"Vzz_1e21_V_per_m2": 2.33, "asymmetry": 0.28}, "C7": {"Vzz_1e21_V_per_m2": 2.52, "asymmetry": 0.13}, "C8": {"Vzz_1e21_V_per_m2": 2.25, "asymmetry": 0.25}, "C9": {"Vzz_1e21_V_per_m2": -2.39, "asymmetry": 0.3}, "C10": {"Vzz_1e21_V_per_m2": -2.25, "asymmetry": 0.31}, "H1": {"Vzz_1e21_V_per_m2": 2.84, "asymmetry": 0.06, "Vzz_axis": "towards a neighbouring C", "isotope": "2H", "quadrupole_coupling_size_MHz": 0.196, "highest_NQR_line_MHz": 0.15}, "H2": {"Vzz_1e21_V_per_m2": 2.83, "asymmetry": 0.07, "Vzz_axis": "towards a neighbouring C", "isotope": "2H", "quadrupole_coupling_size_MHz": 0.195, "highest_NQR_line_MHz": 0.15}, "H3": {"Vzz_1e21_V_per_m2": 2.95, "asymmetry": 0.04, "Vzz_axis": "towards a neighbouring C", "isotope": "2H", "quadrupole_coupling_size_MHz": 0.204, "highest_NQR_line_MHz": 0.155}, "H4": {"Vzz_1e21_V_per_m2": 2.97, "asymmetry": 0.05, "Vzz_axis": "towards a neighbouring C", "isotope": "2H", "quadrupole_coupling_size_MHz": 0.205, "highest_NQR_line_MHz": 0.156}, "H5": {"Vzz_1e21_V_per_m2": 2.82, "asymmetry": 0.07, "Vzz_axis": "towards a neighbouring C", "isotope": "2H", "quadrupole_coupling_size_MHz": 0.195, "highest_NQR_line_MHz": 0.15}, "H6": {"Vzz_1e21_V_per_m2": 2.81, "asymmetry": 0.06, "Vzz_axis": "towards a neighbouring C", "isotope": "2H", "quadrupole_coupling_size_MHz": 0.195, "highest_NQR_line_MHz": 0.149}, "Te1": {"Vzz_1e21_V_per_m2": -64.3, "asymmetry": 0.75}, "Te2": {"Vzz_1e21_V_per_m2": -65.3, "asymmetry": 0.75}}}, "ground_state": {"method": "r²SCAN+rVV10", "program": "dft", "energy_above_hull_meV_per_atom": 300, "magnetic_order": "none"}, "run_times": {"this_property": ["r²SCAN+rVV10 single point with electric field gradients (36 atoms, 90 k-points): 18 s on 16 vCPUs (AMD EPYC)."]}}